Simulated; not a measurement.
{"material": "amorphous P₀.₈La₀.₂O₂.₃ on 4H-SiC", "family": "amorphous insulators on GaN and silicon carbide", "design": {"channel": "4H-SiC", "host": "P", "guest": "La", "share": 0.2, "nitrogen": 0}, "what": "one periodic stack of amorphous P₀.₈La₀.₂O₂.₃ and 4H-SiC(0001), with two interfaces", "formula": "La6C120H24O81P24Si120", "method": "Quenched from the melt with the learned potential PET-MAD, and partly relaxed in r²SCAN with the channel's inner planes held. The barriers use this stack's line-up, HSE06 edges for the channel, and dielectric-dependent PBE0 edges for the vibrating glass. The channel is two mirrored halves, whose backs are capped with hydrogen and face each other across a gap.", "check_against_measurements": {"summary": "Barriers for holes were compared with 18 photoemission values from three groups, mostly of simple oxides on GaN. A change of insulator within one group's values was 0.63 eV off, against 1.03 eV for predicting no change, but among the metal oxides alone it was hardly better than predicting no change. Barriers for electrons failed the same check (1.6 eV off, no better than no change), and oxynitrides, the interface's own dipole and the other properties are unchecked.", "properties": {"barrier for holes": {"bar": "missed, with an error in a change of 0.63 eV, where 0.5 was allowed and predicting no change gives 1.03", "least_change_taken_as_resolved": "0.65 eV"}}, "failed": {"barrier for electrons": "an error in a change of 1.63 eV, against a bar of 0.50 and 1.60 for predicting no change"}}, "known_limit": "Against 12 measured cases on GaN and SiC, ten of this method's conduction edges were within about 0.8 eV, as often high as low. MgO's was about 3 eV too low, and that of an oxide of Al and Ti 1.5 eV too high. So a change in the barrier for electrons between insulators was no better than predicting none.", "caveats": ["By our own rule, a cell is partly crystallised if its cations' strongest Bragg peak is over half a perfect crystal's. Glassy ones have 0.15 to 0.4 of it, and some lie between.", "The hybrid's gaps of these glasses can miss those of real films by about 2 eV either way. Silica's is 9.9 eV against a measured 8.9 (Afanas'ev and Stesmans, 2000), and MgO's barriers on GaN are 2.3 eV for holes and 0.1 for electrons, against a measured 1.2 and 2.8 (Supardan and colleagues, 2019)."], "quench_ps": 13.8, "partly_crystallised": false, "strongest_bragg_peak_of_the_cations": 0.237, "barriers_ev": {"electrons": 5.924, "holes": -0.028}, "r2scan_gap_at_one_k_point_ev": 0.557, "largest_force_left_ev_angstrom": 0.359, "structure_from_learned_potential": {"lattice_angstrom": [[9.228, 5.328, 0.0], [-9.228, 5.328, 0.0], [0.0, 0.0, 46.649]], "sites_fractional": [["Si", 0.0007, 0.5022, 0.5862], ["Si", 0.1615, 0.8346, 0.5865], ["Si", 0.9988, 0.9987, 0.586], ["Si", 0.1636, 0.3398, 0.5869], ["Si", 0.3297, 0.6663, 0.5854], ["Si", 0.3328, 0.1779, 0.5887], ["Si", 0.4953, 0.4951, 0.5865], ["Si", 0.664, 0.835, 0.5868], ["Si", 0.5017, 0.0004, 0.5876], ["Si", 0.664, 0.3311, 0.5878], ["Si", 0.8342, 0.6718, 0.5857], ["Si", 0.8275, 0.162, 0.5871], ["C", 0.1648, 0.6698, 0.573], ["C", 0.333, 0.0048, 0.5771], ["C", 0.1638, 0.1705, 0.5749], ["C", 0.3319, 0.5004, 0.573], ["C", 0.4971, 0.8331, 0.5737], ["C", 0.5004, 0.3331, 0.5734], ["C", 0.6631, 0.6663, 0.5751], ["C", 0.8323, 0.9991, 0.5736], ["C", 0.6649, 0.1666, 0.5737], ["C", 0.8316, 0.5008, 0.5754], ["C", 0.9994, 0.8353, 0.5717], ["C", 0.9942, 0.3315, 0.5742], ["Si", 0.1662, 0.6675, 0.5328], ["Si", 0.3336, 0.0013, 0.5342], ["Si", 0.1663, 0.1676, 0.5336], ["Si", 0.3332, 0.4998, 0.5328], ["Si", 0.4995, 0.8333, 0.5331], ["Si", 0.5, 0.3327, 0.5331], ["Si", 0.6658, 0.6668, 0.5335], ["Si", 0.8333, 0.9999, 0.5331], ["Si", 0.6663, 0.1667, 0.5332], ["Si", 0.8329, 0.4999, 0.5336], ["Si", 1.0, 0.8336, 0.5323], ["Si", 0.9987, 0.3325, 0.5333], ["C", 0.1667, 0.5, 0.5201], ["C", 0.3333, 0.8333, 0.5201], ["C", 0.1667, 1.0, 0.5201], ["C", 0.3333, 0.3333, 0.5201], ["C", 0.5, 0.6667, 0.5201], ["C", 0.5, 0.1667, 0.5201], ["C", 0.6667, 0.5, 0.5201], ["C", 0.8333, 0.8333, 0.5201], ["C", 0.6667, 1.0, 0.5201], ["C", 0.8333, 0.3333, 0.5201], ["C", 0.0, 0.6667, 0.5201], ["C", 0.0, 0.1667, 0.5201], ["Si", 0.1667, 0.5, 0.4795], ["Si", 0.3333, 0.8333, 0.4795], ["Si", 0.1667, 1.0, 0.4795], ["Si", 0.3333, 0.3333, 0.4795], ["Si", 0.5, 0.6667, 0.4795], ["Si", 0.5, 0.1667, 0.4795], ["Si", 0.6667, 0.5, 0.4795], ["Si", 0.8333, 0.8333, 0.4795], ["Si", 0.6667, 1.0, 0.4795], ["Si", 0.8333, 0.3333, 0.4795], ["Si", 0.0, 0.6667, 0.4795], ["Si", 0.0, 0.1667, 0.4795], ["C", 0.1667, 0.6667, 0.466], ["C", 0.3333, 0.0, 0.466], ["C", 0.1667, 0.1667, 0.466], ["C", 0.3333, 0.5, 0.466], ["C", 0.5, 0.8333, 0.466], ["C", 0.5, 0.3333, 0.466], ["C", 0.6667, 0.6667, 0.466], ["C", 0.8333, 0.0, 0.466], ["C", 0.6667, 0.1667, 0.466], ["C", 0.8333, 0.5, 0.466], ["C", 0.0, 0.8333, 0.466], ["C", 0.0, 0.3333, 0.466], ["Si", 0.1667, 0.6667, 0.4255], ["Si", 0.3333, 0.0, 0.4255], ["Si", 0.1667, 0.1667, 0.4255], ["Si", 0.3333, 0.5, 0.4255], ["Si", 0.5, 0.8333, 0.4255], ["Si", 0.5, 0.3333, 0.4255], ["Si", 0.6667, 0.6667, 0.4255], ["Si", 0.8333, 0.0, 0.4255], ["Si", 0.6667, 0.1667, 0.4255], ["Si", 0.8333, 0.5, 0.4255], ["Si", 0.0, 0.8333, 0.4255], ["Si", 0.0, 0.3333, 0.4255], ["C", 1.0, 0.5, 0.4122], ["C", 0.1667, 0.8333, 0.4122], ["C", 0.0, 0.0, 0.4122], ["C", 0.1667, 0.3333, 0.4122], ["C", 0.3333, 0.6667, 0.4122], ["C", 0.3333, 0.1667, 0.4122], ["C", 0.5, 0.5, 0.4122], ["C", 0.6667, 0.8333, 0.4122], ["C", 0.5, 1.0, 0.4122], ["C", 0.6667, 0.3333, 0.4122], ["C", 0.8333, 0.6667, 0.4122], ["C", 0.8333, 0.1667, 0.4122], ["Si", 1.0, 0.5, 0.3716], ["Si", 0.1667, 0.8333, 0.3716], ["Si", 0.0, 0.0, 0.3716], ["Si", 0.1667, 0.3333, 0.3716], ["Si", 0.3333, 0.6667, 0.3716], ["Si", 0.3333, 0.1667, 0.3716], ["Si", 0.5, 0.5, 0.3716], ["Si", 0.6667, 0.8333, 0.3716], ["Si", 0.5, 1.0, 0.3716], ["Si", 0.6667, 0.3333, 0.3716], ["Si", 0.8333, 0.6667, 0.3716], ["Si", 0.8333, 0.1667, 0.3716], ["C", 0.1667, 0.6667, 0.358], ["C", 0.3333, 0.0, 0.358], ["C", 0.1667, 0.1667, 0.358], ["C", 0.3333, 0.5, 0.358], ["C", 0.5, 0.8333, 0.358], ["C", 0.5, 0.3333, 0.358], ["C", 0.6667, 0.6667, 0.358], ["C", 0.8333, 0.0, 0.358], ["C", 0.6667, 0.1667, 0.358], ["C", 0.8333, 0.5, 0.358], ["C", 0.0, 0.8333, 0.358], ["C", 0.0, 0.3333, 0.358], ["H", 0.1667, 0.6667, 0.3351], ["H", 0.3333, 0.0, 0.3351], ["H", 0.1667, 0.1667, 0.3351], ["H", 0.3333, 0.5, 0.3351], ["H", 0.5, 0.8333, 0.3351], ["H", 0.5, 0.3333, 0.3351], ["H", 0.6667, 0.6667, 0.3351], ["H", 0.8333, 0.0, 0.3351], ["H", 0.6667, 0.1667, 0.3351], ["H", 0.8333, 0.5, 0.3351], ["H", 0.0, 0.8333, 0.3351], ["H", 0.0, 0.3333, 0.3351], ["Si", 0.0014, 0.5007, 0.9999], ["Si", 0.1757, 0.8425, 0.9992], ["Si", 0.9974, 0.9987, 0.0002], ["Si", 0.1734, 0.3399, 0.0015], ["Si", 0.3357, 0.6634, 0.0015], ["Si", 0.3346, 0.1735, 0.0007], ["Si", 0.4995, 0.5046, 0.0023], ["Si", 0.6714, 0.8354, 0.0007], ["Si", 0.4989, 0.9947, 0.0011], ["Si", 0.6536, 0.3234, 0.9996], ["Si", 0.8341, 0.6707, 0.9999], ["Si", 0.8379, 0.1762, 0.9995], ["C", 0.1686, 0.6703, 0.0119], ["C", 0.338, 0.0066, 0.0136], ["C", 0.1648, 0.1667, 0.0125], ["C", 0.3346, 0.5013, 0.0163], ["C", 0.5023, 0.8311, 0.0137], ["C", 0.4993, 0.3371, 0.0143], ["C", 0.6691, 0.669, 0.0142], ["C", 0.8349, 0.0062, 0.013], ["C", 0.6667, 0.1649, 0.0129], ["C", 0.8289, 0.4969, 0.0105], ["C", 0.0043, 0.8347, 0.0129], ["C", 0.004, 0.3372, 0.0136], ["Si", 0.1667, 0.6673, 0.0537], ["Si", 0.334, 0.0013, 0.0542], ["Si", 0.1661, 0.1663, 0.054], ["Si", 0.3335, 0.5003, 0.0555], ["Si", 0.5007, 0.8327, 0.0544], ["Si", 0.5001, 0.3339, 0.0546], ["Si", 0.6671, 0.6671, 0.0545], ["Si", 0.8336, 0.0016, 0.054], ["Si", 0.6667, 0.1662, 0.054], ["Si", 0.832, 0.4993, 0.0533], ["Si", 0.0011, 0.8336, 0.0539], ["Si", 0.0007, 0.3339, 0.0543], ["C", 0.1667, 0.5, 0.0674], ["C", 0.3333, 0.8333, 0.0674], ["C", 0.1667, 1.0, 0.0674], ["C", 0.3333, 0.3333, 0.0674], ["C", 0.5, 0.6667, 0.0674], ["C", 0.5, 0.1667, 0.0674], ["C", 0.6667, 0.5, 0.0674], ["C", 0.8333, 0.8333, 0.0674], ["C", 0.6667, 1.0, 0.0674], ["C", 0.8333, 0.3333, 0.0674], ["C", 0.0, 0.6667, 0.0674], ["C", 0.0, 0.1667, 0.0674], ["Si", 0.1667, 0.5, 0.1079], ["Si", 0.3333, 0.8333, 0.1079], ["Si", 0.1667, 1.0, 0.1079], ["Si", 0.3333, 0.3333, 0.1079], ["Si", 0.5, 0.6667, 0.1079], ["Si", 0.5, 0.1667, 0.1079], ["Si", 0.6667, 0.5, 0.1079], ["Si", 0.8333, 0.8333, 0.1079], ["Si", 0.6667, 1.0, 0.1079], ["Si", 0.8333, 0.3333, 0.1079], ["Si", 0.0, 0.6667, 0.1079], ["Si", 0.0, 0.1667, 0.1079], ["C", 0.1667, 0.6667, 0.1215], ["C", 0.3333, 0.0, 0.1215], ["C", 0.1667, 0.1667, 0.1215], ["C", 0.3333, 0.5, 0.1215], ["C", 0.5, 0.8333, 0.1215], ["C", 0.5, 0.3333, 0.1215], ["C", 0.6667, 0.6667, 0.1215], ["C", 0.8333, 0.0, 0.1215], ["C", 0.6667, 0.1667, 0.1215], ["C", 0.8333, 0.5, 0.1215], ["C", 0.0, 0.8333, 0.1215], ["C", 0.0, 0.3333, 0.1215], ["Si", 0.1667, 0.6667, 0.1619], ["Si", 0.3333, 0.0, 0.1619], ["Si", 0.1667, 0.1667, 0.1619], ["Si", 0.3333, 0.5, 0.1619], ["Si", 0.5, 0.8333, 0.1619], ["Si", 0.5, 0.3333, 0.1619], ["Si", 0.6667, 0.6667, 0.1619], ["Si", 0.8333, 0.0, 0.1619], ["Si", 0.6667, 0.1667, 0.1619], ["Si", 0.8333, 0.5, 0.1619], ["Si", 0.0, 0.8333, 0.1619], ["Si", 0.0, 0.3333, 0.1619], ["C", 1.0, 0.5, 0.1753], ["C", 0.1667, 0.8333, 0.1753], ["C", 0.0, 0.0, 0.1753], ["C", 0.1667, 0.3333, 0.1753], ["C", 0.3333, 0.6667, 0.1753], ["C", 0.3333, 0.1667, 0.1753], ["C", 0.5, 0.5, 0.1753], ["C", 0.6667, 0.8333, 0.1753], ["C", 0.5, 1.0, 0.1753], ["C", 0.6667, 0.3333, 0.1753], ["C", 0.8333, 0.6667, 0.1753], ["C", 0.8333, 0.1667, 0.1753], ["Si", 1.0, 0.5, 0.2159], ["Si", 0.1667, 0.8333, 0.2159], ["Si", 0.0, 0.0, 0.2159], ["Si", 0.1667, 0.3333, 0.2159], ["Si", 0.3333, 0.6667, 0.2159], ["Si", 0.3333, 0.1667, 0.2159], ["Si", 0.5, 0.5, 0.2159], ["Si", 0.6667, 0.8333, 0.2159], ["Si", 0.5, 1.0, 0.2159], ["Si", 0.6667, 0.3333, 0.2159], ["Si", 0.8333, 0.6667, 0.2159], ["Si", 0.8333, 0.1667, 0.2159], ["C", 0.1667, 0.6667, 0.2294], ["C", 0.3333, 0.0, 0.2294], ["C", 0.1667, 0.1667, 0.2294], ["C", 0.3333, 0.5, 0.2294], ["C", 0.5, 0.8333, 0.2294], ["C", 0.5, 0.3333, 0.2294], ["C", 0.6667, 0.6667, 0.2294], ["C", 0.8333, 0.0, 0.2294], ["C", 0.6667, 0.1667, 0.2294], ["C", 0.8333, 0.5, 0.2294], ["C", 0.0, 0.8333, 0.2294], ["C", 0.0, 0.3333, 0.2294], ["H", 0.1667, 0.6667, 0.2524], ["H", 0.3333, 0.0, 0.2524], ["H", 0.1667, 0.1667, 0.2524], ["H", 0.3333, 0.5, 0.2524], ["H", 0.5, 0.8333, 0.2524], ["H", 0.5, 0.3333, 0.2524], ["H", 0.6667, 0.6667, 0.2524], ["H", 0.8333, 0.0, 0.2524], ["H", 0.6667, 0.1667, 0.2524], ["H", 0.8333, 0.5, 0.2524], ["H", 0.0, 0.8333, 0.2524], ["H", 0.0, 0.3333, 0.2524], ["O", 0.5296, 0.9959, 0.6227], ["O", 0.9659, 0.4635, 0.7044], ["O", 0.1359, 0.1071, 0.7102], ["P", 0.1971, 0.2557, 0.6967], ["O", 0.5655, 0.449, 0.7772], ["P", 0.2009, 0.0108, 0.7277], ["O", 0.3142, 0.2738, 0.8158], ["O", 0.8383, 0.5477, 0.7847], ["O", 0.8489, 0.2129, 0.964], ["O", 0.2859, 0.1049, 0.8547], ["O", 0.6564, 0.3112, 0.6228], ["O", 0.8188, 0.3573, 0.8276], ["P", 0.8568, 0.754, 0.8477], ["O", 0.8585, 0.6444, 0.8696], ["O", 0.329, 0.2145, 0.6229], ["O", 0.5098, 0.0497, 0.7713], ["P", 0.4795, 0.8649, 0.8499], ["P", 0.6623, 0.349, 0.6561], ["O", 0.5197, 0.9831, 0.8704], ["O", 0.7122, 0.4115, 0.7391], ["O", 0.0001, 0.8234, 0.8295], ["O", 0.171, 0.5307, 0.6663], ["O", 0.4073, 0.0729, 0.9309], ["O", 0.7251, 0.6666, 0.8286], ["O", 0.0837, 0.8544, 0.7217], ["O", 0.9869, 0.8281, 0.6661], ["O", 0.3448, 0.5038, 0.9211], ["O", 0.6022, 0.5503, 0.7002], ["P", 0.3426, 0.5046, 0.9519], ["O", 0.1027, 0.2521, 0.8835], ["O", 0.4058, 0.4891, 0.6641], ["O", 0.7677, 0.6629, 0.7484], ["O", 0.665, 0.8592, 0.6219], ["O", 0.5238, 0.3482, 0.8493], ["P", 0.9626, 0.3792, 0.819], ["O", 0.484, 0.471, 0.6211], ["O", 0.4169, 0.6417, 0.7068], ["O", 0.3426, 0.1991, 0.9654], ["O", 0.6968, 0.8355, 0.9656], ["O", 0.6653, 0.9879, 0.6681], ["La", 0.8694, 0.6329, 0.7037], ["O", 0.8346, 0.8398, 0.9198], ["O", 0.8577, 0.7046, 0.6205], ["O", 0.072, 0.2904, 0.696], ["O", 0.8889, 0.2971, 0.8795], ["O", 0.772, 0.5047, 0.6595], ["P", 0.1686, 0.5175, 0.6357], ["O", 0.2702, 0.5452, 0.7831], ["P", 0.4709, 0.231, 0.9439], ["O", 0.3226, 0.8076, 0.9227], ["P", 0.8329, 0.8363, 0.9505], ["O", 0.305, 0.6489, 0.6205], ["O", 0.5995, 0.2699, 0.9659], ["O", 0.993, 0.4153, 0.786], ["O", 0.9702, 0.973, 0.9652], ["O", 0.6704, 0.2425, 0.6753], ["O", 0.8017, 0.1314, 0.6224], ["La", 0.0642, 0.091, 0.8429], ["O", 0.479, 0.5073, 0.9672], ["O", 0.2959, 0.5038, 0.8449], ["O", 0.9998, 0.2647, 0.8256], ["O", 0.0003, 0.4851, 0.9646], ["P", 0.4285, 0.0069, 0.7994], ["O", 0.4741, 0.1533, 0.8158], ["O", 0.2061, 0.3683, 0.9668], ["O", 0.5127, 0.3342, 0.9205], ["O", 0.542, 0.769, 0.8468], ["O", 0.6051, 0.7446, 0.7734], ["P", 0.4574, 0.5373, 0.6973], ["O", 0.1302, 0.8317, 0.6219], ["P", 0.2149, 0.5759, 0.8534], ["O", 0.8543, 0.218, 0.7279], ["O", 0.0007, 0.9747, 0.6215], ["P", 0.6653, 0.9941, 0.6372], ["La", 0.0354, 0.799, 0.7807], ["O", 0.8785, 0.8962, 0.7759], ["P", 0.1379, 0.5209, 0.7681], ["O", 0.3489, 0.062, 0.7144], ["La", 0.4915, 0.5714, 0.8105], ["P", 0.3497, 0.9153, 0.9441], ["P", 0.036, 0.341, 0.8904], ["P", 0.3941, 0.2211, 0.8348], ["O", 0.0288, 0.5083, 0.6212], ["O", 0.0813, 0.5367, 0.833], ["O", 0.8031, 0.3697, 0.9273], ["P", 0.7135, 0.5063, 0.7648], ["O", 0.8652, 0.8889, 0.8612], ["O", 0.3351, 0.3706, 0.7117], ["O", 0.1995, 0.0463, 0.7586], ["O", 0.2965, 0.7432, 0.8548], ["O", 0.1106, 0.4131, 0.7415], ["O", 0.4777, 0.9582, 0.9665], ["La", 0.7336, 0.4014, 0.8733], ["P", 0.9105, 0.3526, 0.9438], ["O", 0.8333, 0.6993, 0.965], ["O", 0.5009, 0.3188, 0.6619], ["P", 0.994, 0.8347, 0.6349], ["O", 0.491, 0.9251, 0.8175], ["O", 0.0289, 0.347, 0.9253], ["P", 0.3909, 0.3519, 0.6462], ["O", 0.7512, 0.8747, 0.7281], ["O", 0.2363, 0.241, 0.6648], ["O", 0.3399, 0.6385, 0.9667], ["O", 0.2691, 0.9103, 0.7996], ["La", 0.6047, 0.1557, 0.7265], ["O", 0.1681, 0.377, 0.622], ["P", 0.7454, 0.8137, 0.7569], ["O", 0.1387, 0.5123, 0.8836], ["O", 0.1218, 0.6446, 0.758], ["O", 0.2102, 0.8724, 0.9641], ["P", 0.9884, 0.3495, 0.7178]]}, "structure_after_r2scan": {"lattice_angstrom": [[9.228, 5.328, 0.0], [-9.228, 5.328, 0.0], [0.0, 0.0, 46.649]], "sites_fractional": [["Si", 0.0026, 0.5015, 0.5872], ["Si", 0.1623, 0.8336, 0.5868], ["Si", 0.9998, 0.998, 0.5862], ["Si", 0.1651, 0.3381, 0.5871], ["Si", 0.3312, 0.6654, 0.5857], ["Si", 0.335, 0.1758, 0.5891], ["Si", 0.4949, 0.4927, 0.5874], ["Si", 0.665, 0.8338, 0.5869], ["Si", 0.503, 0.9997, 0.588], ["Si", 0.6672, 0.3311, 0.5884], ["Si", 0.8352, 0.6707, 0.5862], ["Si", 0.8284, 0.1609, 0.5874], ["C", 0.1659, 0.6691, 0.5733], ["C", 0.334, 0.003, 0.5769], ["C", 0.1652, 0.1692, 0.5749], ["C", 0.3331, 0.4996, 0.573], ["C", 0.498, 0.8322, 0.5736], ["C", 0.5027, 0.3328, 0.5736], ["C", 0.6633, 0.6645, 0.5754], ["C", 0.8336, 0.9984, 0.5735], ["C", 0.666, 0.166, 0.5737], ["C", 0.8341, 0.5009, 0.5754], ["C", 0.0, 0.8343, 0.5717], ["C", 0.9953, 0.3307, 0.5744], ["Si", 0.1662, 0.6673, 0.5332], ["Si", 0.3339, 0.001, 0.5345], ["Si", 0.1664, 0.1675, 0.5339], ["Si", 0.3335, 0.4996, 0.5331], ["Si", 0.4995, 0.833, 0.5333], ["Si", 0.5006, 0.3328, 0.5336], ["Si", 0.6656, 0.6661, 0.5339], ["Si", 0.8336, 0.9998, 0.5333], ["Si", 0.6664, 0.1666, 0.5336], ["Si", 0.8335, 0.4999, 0.534], ["Si", 0.0, 0.8334, 0.5325], ["Si", 0.9986, 0.3322, 0.5336], ["C", 0.1667, 0.5, 0.5201], ["C", 0.3333, 0.8333, 0.5201], ["C", 0.1667, 1.0, 0.5201], ["C", 0.3333, 0.3333, 0.5201], ["C", 0.5, 0.6667, 0.5201], ["C", 0.5, 0.1667, 0.5201], ["C", 0.6667, 0.5, 0.5201], ["C", 0.8333, 0.8333, 0.5201], ["C", 0.6667, 1.0, 0.5201], ["C", 0.8333, 0.3333, 0.5201], ["C", 0.0, 0.6667, 0.5201], ["C", 0.0, 0.1667, 0.5201], ["Si", 0.1667, 0.5, 0.4795], ["Si", 0.3333, 0.8333, 0.4795], ["Si", 0.1667, 1.0, 0.4795], ["Si", 0.3333, 0.3333, 0.4795], ["Si", 0.5, 0.6667, 0.4795], ["Si", 0.5, 0.1667, 0.4795], ["Si", 0.6667, 0.5, 0.4795], ["Si", 0.8333, 0.8333, 0.4795], ["Si", 0.6667, 1.0, 0.4795], ["Si", 0.8333, 0.3333, 0.4795], ["Si", 0.0, 0.6667, 0.4795], ["Si", 0.0, 0.1667, 0.4795], ["C", 0.1667, 0.6667, 0.466], ["C", 0.3333, 0.0, 0.466], ["C", 0.1667, 0.1667, 0.466], ["C", 0.3333, 0.5, 0.466], ["C", 0.5, 0.8333, 0.466], ["C", 0.5, 0.3333, 0.466], ["C", 0.6667, 0.6667, 0.466], ["C", 0.8333, 0.0, 0.466], ["C", 0.6667, 0.1667, 0.466], ["C", 0.8333, 0.5, 0.466], ["C", 0.0, 0.8333, 0.466], ["C", 0.0, 0.3333, 0.466], ["Si", 0.1667, 0.6667, 0.4255], ["Si", 0.3333, 0.0, 0.4255], ["Si", 0.1667, 0.1667, 0.4255], ["Si", 0.3333, 0.5, 0.4255], ["Si", 0.5, 0.8333, 0.4255], ["Si", 0.5, 0.3333, 0.4255], ["Si", 0.6667, 0.6667, 0.4255], ["Si", 0.8333, 0.0, 0.4255], ["Si", 0.6667, 0.1667, 0.4255], ["Si", 0.8333, 0.5, 0.4255], ["Si", 0.0, 0.8333, 0.4255], ["Si", 0.0, 0.3333, 0.4255], ["C", 1.0, 0.5, 0.4122], ["C", 0.1667, 0.8333, 0.4122], ["C", 0.0, 0.0, 0.4122], ["C", 0.1667, 0.3333, 0.4122], ["C", 0.3333, 0.6667, 0.4122], ["C", 0.3333, 0.1667, 0.4122], ["C", 0.5, 0.5, 0.4122], ["C", 0.6667, 0.8333, 0.4122], ["C", 0.5, 1.0, 0.4122], ["C", 0.6667, 0.3333, 0.4122], ["C", 0.8333, 0.6667, 0.4122], ["C", 0.8333, 0.1667, 0.4122], ["Si", 1.0, 0.5, 0.3716], ["Si", 0.1667, 0.8333, 0.3716], ["Si", 0.0, 0.0, 0.3716], ["Si", 0.1667, 0.3333, 0.3716], ["Si", 0.3333, 0.6667, 0.3716], ["Si", 0.3333, 0.1667, 0.3716], ["Si", 0.5, 0.5, 0.3716], ["Si", 0.6667, 0.8333, 0.3716], ["Si", 0.5, 1.0, 0.3716], ["Si", 0.6667, 0.3333, 0.3716], ["Si", 0.8333, 0.6667, 0.3716], ["Si", 0.8333, 0.1667, 0.3716], ["C", 0.1667, 0.6667, 0.358], ["C", 0.3333, 0.0, 0.358], ["C", 0.1667, 0.1667, 0.358], ["C", 0.3333, 0.5, 0.358], ["C", 0.5, 0.8333, 0.358], ["C", 0.5, 0.3333, 0.358], ["C", 0.6667, 0.6667, 0.358], ["C", 0.8333, 0.0, 0.358], ["C", 0.6667, 0.1667, 0.358], ["C", 0.8333, 0.5, 0.358], ["C", 0.0, 0.8333, 0.358], ["C", 0.0, 0.3333, 0.358], ["H", 0.1667, 0.6667, 0.3351], ["H", 0.3333, 0.0, 0.3351], ["H", 0.1667, 0.1667, 0.3351], ["H", 0.3333, 0.5, 0.3351], ["H", 0.5, 0.8333, 0.3351], ["H", 0.5, 0.3333, 0.3351], ["H", 0.6667, 0.6667, 0.3351], ["H", 0.8333, 0.0, 0.3351], ["H", 0.6667, 0.1667, 0.3351], ["H", 0.8333, 0.5, 0.3351], ["H", 0.0, 0.8333, 0.3351], ["H", 0.0, 0.3333, 0.3351], ["Si", 0.9995, 0.4991, 0.9996], ["Si", 0.1733, 0.8411, 0.9991], ["Si", 0.9957, 0.9974, 0.0], ["Si", 0.1717, 0.3387, 0.0012], ["Si", 0.3341, 0.6624, 0.0012], ["Si", 0.3318, 0.1704, 0.001], ["Si", 0.4974, 0.503, 0.0021], ["Si", 0.6696, 0.8343, 0.0006], ["Si", 0.4965, 0.9937, 0.0007], ["Si", 0.6501, 0.321, 0.999], ["Si", 0.8322, 0.6691, 0.9997], ["Si", 0.8365, 0.1748, 0.9994], ["C", 0.167, 0.6691, 0.012], ["C", 0.3359, 0.0045, 0.014], ["C", 0.1626, 0.1654, 0.0127], ["C", 0.333, 0.5004, 0.0164], ["C", 0.501, 0.8306, 0.0137], ["C", 0.4972, 0.3357, 0.0144], ["C", 0.6673, 0.6674, 0.0143], ["C", 0.8334, 0.0051, 0.0132], ["C", 0.6649, 0.1636, 0.0129], ["C", 0.8269, 0.4956, 0.0105], ["C", 0.0025, 0.8335, 0.0131], ["C", 0.0027, 0.3362, 0.0139], ["Si", 0.1665, 0.667, 0.0534], ["Si", 0.3338, 0.0009, 0.0541], ["Si", 0.1654, 0.1661, 0.0538], ["Si", 0.3332, 0.5001, 0.0552], ["Si", 0.5006, 0.8325, 0.0541], ["Si", 0.4998, 0.3338, 0.0543], ["Si", 0.6666, 0.6667, 0.0542], ["Si", 0.8333, 0.0015, 0.0537], ["Si", 0.6663, 0.1658, 0.0536], ["Si", 0.8314, 0.4988, 0.0529], ["Si", 0.0009, 0.8333, 0.0536], ["Si", 0.0007, 0.3336, 0.054], ["C", 0.1667, 0.5, 0.0674], ["C", 0.3333, 0.8333, 0.0674], ["C", 0.1667, 1.0, 0.0674], ["C", 0.3333, 0.3333, 0.0674], ["C", 0.5, 0.6667, 0.0674], ["C", 0.5, 0.1667, 0.0674], ["C", 0.6667, 0.5, 0.0674], ["C", 0.8333, 0.8333, 0.0674], ["C", 0.6667, 1.0, 0.0674], ["C", 0.8333, 0.3333, 0.0674], ["C", 0.0, 0.6667, 0.0674], ["C", 0.0, 0.1667, 0.0674], ["Si", 0.1667, 0.5, 0.1079], ["Si", 0.3333, 0.8333, 0.1079], ["Si", 0.1667, 1.0, 0.1079], ["Si", 0.3333, 0.3333, 0.1079], ["Si", 0.5, 0.6667, 0.1079], ["Si", 0.5, 0.1667, 0.1079], ["Si", 0.6667, 0.5, 0.1079], ["Si", 0.8333, 0.8333, 0.1079], ["Si", 0.6667, 1.0, 0.1079], ["Si", 0.8333, 0.3333, 0.1079], ["Si", 0.0, 0.6667, 0.1079], ["Si", 0.0, 0.1667, 0.1079], ["C", 0.1667, 0.6667, 0.1215], ["C", 0.3333, 0.0, 0.1215], ["C", 0.1667, 0.1667, 0.1215], ["C", 0.3333, 0.5, 0.1215], ["C", 0.5, 0.8333, 0.1215], ["C", 0.5, 0.3333, 0.1215], ["C", 0.6667, 0.6667, 0.1215], ["C", 0.8333, 0.0, 0.1215], ["C", 0.6667, 0.1667, 0.1215], ["C", 0.8333, 0.5, 0.1215], ["C", 0.0, 0.8333, 0.1215], ["C", 0.0, 0.3333, 0.1215], ["Si", 0.1667, 0.6667, 0.1619], ["Si", 0.3333, 0.0, 0.1619], ["Si", 0.1667, 0.1667, 0.1619], ["Si", 0.3333, 0.5, 0.1619], ["Si", 0.5, 0.8333, 0.1619], ["Si", 0.5, 0.3333, 0.1619], ["Si", 0.6667, 0.6667, 0.1619], ["Si", 0.8333, 0.0, 0.1619], ["Si", 0.6667, 0.1667, 0.1619], ["Si", 0.8333, 0.5, 0.1619], ["Si", 0.0, 0.8333, 0.1619], ["Si", 0.0, 0.3333, 0.1619], ["C", 1.0, 0.5, 0.1753], ["C", 0.1667, 0.8333, 0.1753], ["C", 0.0, 0.0, 0.1753], ["C", 0.1667, 0.3333, 0.1753], ["C", 0.3333, 0.6667, 0.1753], ["C", 0.3333, 0.1667, 0.1753], ["C", 0.5, 0.5, 0.1753], ["C", 0.6667, 0.8333, 0.1753], ["C", 0.5, 1.0, 0.1753], ["C", 0.6667, 0.3333, 0.1753], ["C", 0.8333, 0.6667, 0.1753], ["C", 0.8333, 0.1667, 0.1753], ["Si", 1.0, 0.5, 0.2159], ["Si", 0.1667, 0.8333, 0.2159], ["Si", 0.0, 0.0, 0.2159], ["Si", 0.1667, 0.3333, 0.2159], ["Si", 0.3333, 0.6667, 0.2159], ["Si", 0.3333, 0.1667, 0.2159], ["Si", 0.5, 0.5, 0.2159], ["Si", 0.6667, 0.8333, 0.2159], ["Si", 0.5, 1.0, 0.2159], ["Si", 0.6667, 0.3333, 0.2159], ["Si", 0.8333, 0.6667, 0.2159], ["Si", 0.8333, 0.1667, 0.2159], ["C", 0.1667, 0.6667, 0.2294], ["C", 0.3333, 0.0, 0.2294], ["C", 0.1667, 0.1667, 0.2294], ["C", 0.3333, 0.5, 0.2294], ["C", 0.5, 0.8333, 0.2294], ["C", 0.5, 0.3333, 0.2294], ["C", 0.6667, 0.6667, 0.2294], ["C", 0.8333, 0.0, 0.2294], ["C", 0.6667, 0.1667, 0.2294], ["C", 0.8333, 0.5, 0.2294], ["C", 0.0, 0.8333, 0.2294], ["C", 0.0, 0.3333, 0.2294], ["H", 0.1667, 0.6667, 0.2524], ["H", 0.3333, 0.0, 0.2524], ["H", 0.1667, 0.1667, 0.2524], ["H", 0.3333, 0.5, 0.2524], ["H", 0.5, 0.8333, 0.2524], ["H", 0.5, 0.3333, 0.2524], ["H", 0.6667, 0.6667, 0.2524], ["H", 0.8333, 0.0, 0.2524], ["H", 0.6667, 0.1667, 0.2524], ["H", 0.8333, 0.5, 0.2524], ["H", 0.0, 0.8333, 0.2524], ["H", 0.0, 0.3333, 0.2524], ["O", 0.5317, 0.9949, 0.6229], ["O", 0.9683, 0.4519, 0.7031], ["O", 0.1422, 0.0884, 0.7077], ["P", 0.1969, 0.24, 0.6963], ["O", 0.6106, 0.4247, 0.7873], ["P", 0.2195, 0.001, 0.726], ["O", 0.317, 0.2316, 0.8168], ["O", 0.8807, 0.5364, 0.7964], ["O", 0.8494, 0.2105, 0.9644], ["O", 0.3101, 0.1081, 0.8625], ["O", 0.6734, 0.3175, 0.6229], ["O", 0.821, 0.2854, 0.8199], ["P", 0.8805, 0.7472, 0.8499], ["O", 0.9114, 0.6524, 0.8704], ["O", 0.3353, 0.2095, 0.6228], ["O", 0.5365, 0.066, 0.7767], ["P", 0.48, 0.8303, 0.8498], ["P", 0.6743, 0.3479, 0.6572], ["O", 0.509, 0.9287, 0.8736], ["O", 0.7577, 0.3882, 0.7499], ["O", 0.0142, 0.8272, 0.8292], ["O", 0.1854, 0.5259, 0.6668], ["O", 0.4019, 0.0696, 0.9307], ["O", 0.7437, 0.6364, 0.8336], ["O", 0.1092, 0.8425, 0.7203], ["O", 0.9887, 0.8297, 0.6663], ["O", 0.3425, 0.5038, 0.9208], ["O", 0.5992, 0.4948, 0.7085], ["P", 0.3407, 0.5034, 0.9516], ["O", 0.0827, 0.2338, 0.8857], ["O", 0.4364, 0.4828, 0.668], ["O", 0.8101, 0.6338, 0.7569], ["O", 0.6655, 0.8567, 0.6218], ["O", 0.5238, 0.3592, 0.8507], ["P", 0.9756, 0.3335, 0.8144], ["O", 0.4763, 0.4662, 0.622], ["O", 0.4477, 0.6272, 0.7117], ["O", 0.3323, 0.1882, 0.9661], ["O", 0.6951, 0.8348, 0.9657], ["O", 0.6675, 0.9813, 0.6681], ["La", 0.8707, 0.64, 0.7064], ["O", 0.8299, 0.8368, 0.9198], ["O", 0.8587, 0.7038, 0.6208], ["O", 0.073, 0.2742, 0.6943], ["O", 0.8841, 0.3013, 0.8785], ["O", 0.7714, 0.506, 0.661], ["P", 0.1744, 0.5144, 0.6362], ["O", 0.2902, 0.516, 0.7811], ["P", 0.4607, 0.2267, 0.9439], ["O", 0.3123, 0.8011, 0.923], ["P", 0.8304, 0.8347, 0.9505], ["O", 0.3085, 0.6469, 0.6206], ["O", 0.5889, 0.2618, 0.9662], ["O", 0.0142, 0.3819, 0.7824], ["O", 0.9678, 0.9711, 0.9652], ["O", 0.6898, 0.243, 0.6752], ["O", 0.8033, 0.1287, 0.6224], ["La", 0.0816, 0.0771, 0.8477], ["O", 0.477, 0.507, 0.9672], ["O", 0.2929, 0.4669, 0.8446], ["O", 0.0266, 0.2314, 0.8218], ["O", 0.9985, 0.4831, 0.9647], ["P", 0.4569, 0.0145, 0.8049], ["O", 0.5067, 0.1497, 0.8258], ["O", 0.2046, 0.3668, 0.9666], ["O", 0.4916, 0.3348, 0.9224], ["O", 0.5435, 0.7359, 0.8447], ["O", 0.6277, 0.7116, 0.772], ["P", 0.4693, 0.5098, 0.7024], ["O", 0.1304, 0.8303, 0.622], ["P", 0.213, 0.5425, 0.8513], ["O", 0.867, 0.2079, 0.7278], ["O", 0.0016, 0.9739, 0.6216], ["P", 0.6671, 0.9918, 0.6373], ["La", 0.0729, 0.8007, 0.7824], ["O", 0.9004, 0.8838, 0.7754], ["P", 0.1601, 0.5027, 0.7669], ["O", 0.3683, 0.0605, 0.7126], ["La", 0.5007, 0.542, 0.8122], ["P", 0.343, 0.9121, 0.9438], ["P", 0.0258, 0.3333, 0.8904], ["P", 0.4061, 0.2116, 0.8396], ["O", 0.034, 0.5081, 0.6221], ["O", 0.0734, 0.4896, 0.8313], ["O", 0.7912, 0.363, 0.9292], ["P", 0.7591, 0.4834, 0.7749], ["O", 0.8718, 0.8724, 0.8632], ["O", 0.3303, 0.3488, 0.7133], ["O", 0.219, 0.0388, 0.7566], ["O", 0.2947, 0.7091, 0.8489], ["O", 0.1306, 0.4135, 0.7374], ["O", 0.4702, 0.953, 0.9664], ["La", 0.7661, 0.4222, 0.8536], ["P", 0.904, 0.3505, 0.9439], ["O", 0.8309, 0.6981, 0.965], ["O", 0.5067, 0.3002, 0.6607], ["P", 0.995, 0.8344, 0.6353], ["O", 0.5082, 0.9141, 0.8192], ["O", 0.0225, 0.348, 0.925], ["P", 0.4008, 0.3459, 0.6478], ["O", 0.7888, 0.8026, 0.7259], ["O", 0.245, 0.2411, 0.664], ["O", 0.3381, 0.6371, 0.9666], ["O", 0.296, 0.9316, 0.8042], ["La", 0.6203, 0.1563, 0.7309], ["O", 0.1695, 0.3738, 0.622], ["P", 0.773, 0.7747, 0.758], ["O", 0.1423, 0.4994, 0.8823], ["O", 0.1469, 0.6338, 0.762], ["O", 0.205, 0.8721, 0.9643], ["P", 0.9956, 0.3421, 0.7165]]}, "definitions": "The barrier for holes is the channel's valence edge less the insulator's, and that for electrons is the insulator's conduction edge less the channel's. By our own rule, the glass's valence edge passes over one filled level for every 20 anions, which in oxides usually puts it 0.2 to 0.7 eV under the highest, and with nitrogen can put it further. Its conduction edge passes over up to as many empty levels that are spread over fewer than ten atoms.", "run_times": ["r²SCAN and HSE06 on the channel's crystal (8 atoms): 8 s on 16 vCPUs (Intel Xeon).", "melt, quench and vibrations of the glass with PET-MAD, 6 runs (99 atoms): 812 to 2,364 s each on 4 vCPUs (AMD EPYC, Intel Xeon).", "r²SCAN relaxation of the glass in the DFT code, 6 runs (99 atoms): 220 to 445 s each on 16 vCPUs (AMD EPYC).", "levels of the glass in the DFT code, once with HSE06 and twice with dielectric-dependent PBE0, 6 runs (99 atoms): 234 to 857 s each on 16 vCPUs (AMD EPYC, Intel Xeon).", "melt and quench of the insulator on the channel with PET-MAD, 10 runs (279 atoms): 744 to 5,520 s each on 16 vCPUs (AMD EPYC, Intel Xeon).", "r²SCAN relaxation of the stack in the DFT code, 10 runs (375 atoms): 284 to 669 s each on 16 vCPUs (AMD EPYC, Intel Xeon)."]}